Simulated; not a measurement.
{"what": "The passage of one Ag atom through monolayer 1T-HfS₂ with two S vacancies, one in each face and as close as they can be.", "series": ["Metals through monolayer 1T-HfS₂ with two S vacancies, one in each face and as close as they can be (the metal changes)", "Ag through openings in monolayer 1T-HfS₂ (the opening changes)", "Ag through sheets with two chalcogen vacancies, one in each face and as close as they can be (the sheet changes)"], "method": "Plane-wave PAW DFT in our DFT code, with a smooth cutoff about 420 eV, Gaussian smearing of 0.01 eV, a dipole correction and a search for lower electronic states at each minimum and top. Structures, and every value that names no other method, are from r²SCAN+rVV10 on Γ alone, at its own lattice constant. The values of HSE06+rVV10, rev-vdW-DF2, RPBE are single points at those structures, and not their own minima or saddles. HSE06's rVV10 has our DFT code's own fitted damping. RPBE has no dispersion. Each value under energies includes the change that r²SCAN+rVV10 gave on a Γ-centred 3×3 k-mesh. The periodic cell is neutral, with one guest, and the sheet free-standing, with no substrate, metal film or field. Energies are static, with no zero-point or thermal terms, and with collinear spin and no spin–orbit coupling.", "search": "The learned potential PET-MAD-S 1.6 proposed the structures: it dropped the atom on up to ten spots of each face (or of one, where they're alike) and put it at 16 random places in the sheet, all within 3.4 Å of the defect's middle, and relaxed 8 ways through, of which 1 had its minima relaxed in DFT. The minima and tops given here were then relaxed in r²SCAN+rVV10, with every atom free and the cell fixed, the tops by a climbing elastic band. The atom was also dropped into the widest channel in r²SCAN+rVV10 itself. The path is the lowest over all those hops, which may be joined through copies by symmetry. Hops that looked far lower than the highest weren't climbed. No path was tried on which the atom stays behind in place of one of the sheet's, so a lower route may exist.", "lab_check": "The barriers are unchecked, as we found no measured one for a metal's passage through a known opening. Against related measurements, mostly on supported sheets or bulk crystals, r²SCAN+rVV10 missed two of our marks. Taking a top under the free atom's energy plus 0.3 eV as passable, it gave 4 of 5 reported outcomes (3 of them inferred with DFT's help), but not the only one that was blocked, Au at bilayer silica. For K on graphene it gave a binding 46% (0.46 eV) stronger, and a height just over 7% lower, than those on graphite, against marks of 25% and 7%. It met our marks on 6 bond lengths in graphene's holes (1.2% off on average; 4 are EXAFS fits of N-doped carbon powders) and on adatoms' sites and magnetism (5 of 6 right, but not Co's site).", "known_errors": "The search can miss a lower path or minimum. A second one, with other random starts and twice the effort, moved 5 of 58 random cases' barriers by over 0.1 eV: one down by 0.4 eV (53%), and four up by 8 to 14%. Another learned potential led DFT to a barrier over 0.1 eV lower in 2 of 27 (by 4 to 5%), and to such a deeper minimum in 1 of 28 (by 7% of its binding). Cells about twice as large moved 10 barriers by 0.05 eV on average (1.5% of their mean, but 45% of the smallest), and their binding energies by up to 7%, though the cases that depend most on the k-mesh weren't among them. In 4 cases VASP, on the same structures, differed by up to 0.02 eV in the barrier (at most 8%) and up to 0.13 eV in the binding energy (29% of that one).", "definitions": "A minimum counts if the guest has pulled none of the sheet's atoms from its place and lies within 4.2 Å of the defect's axis, or else only where no other was found. A landing is the lowest such one that an atom dropped from that side relaxed into, which can lie within the sheet, or at which the proposed paths stopped at over 1.9 Å from the middle on that side, if the way from there has the same top. A barrier is the path's top over that landing, so it leaves out the energy to get away again afterwards. The binding energy is the free atom's and the empty sheet's, less that of the deepest minimum that counts, which needn't lie on the path. A height is over the sheet's middle plane, as that lies about the atom. The solid metal is fcc Ag.", "empty_sheet": {"cell": "Hf16S30", "unstrained_lattice_constant_A": 3.633, "faces_are_alike": true, "widest_straight_channel_radius_to_the_nuclei_A": 2.2, "cell_moment_muB": {"r²SCAN+rVV10": 2.0, "HSE06+rVV10": 2.0, "rev-vdW-DF2": 2.0, "RPBE": 2.0}, "about_the_moments": "On the finer k-mesh r²SCAN+rVV10 gives the cell 1.78 μB, so these moments, and the splitting of any levels, come partly from the coarser one.", "highest_filled_and_lowest_empty_level_from_the_upper_vacuum_eV": {"r²SCAN+rVV10": [-5.05, -4.95], "HSE06+rVV10": [-5.07, -4.81]}, "about": "This is the lowest form that was found from starts near the plain cut. One whose atoms have hopped to other sites could be lower.", "largest_move_as_the_opening_relaxed_A": 0.38}, "free_atom_moment_muB": {"r²SCAN+rVV10": 1.0, "HSE06+rVV10": 1.0, "rev-vdW-DF2": 1.0, "RPBE": 1.0}, "energies": {"barrier_from_above_eV": {"r²SCAN+rVV10": 1.56, "HSE06+rVV10": 1.63, "rev-vdW-DF2": 1.52, "RPBE": 1.84}, "binding_energy_eV": {"r²SCAN+rVV10": 3.13, "HSE06+rVV10": 2.94, "rev-vdW-DF2": 2.93, "RPBE": 2.14}, "top_over_the_free_atom_eV": {"r²SCAN+rVV10": -1.57, "HSE06+rVV10": -1.31, "rev-vdW-DF2": -1.4, "RPBE": -0.31}, "deepest_minimum_over_the_solid_metal_eV": {"r²SCAN+rVV10": 0.03}, "top_over_the_solid_metal_eV": {"r²SCAN+rVV10": 1.6}, "deepest_minimum_over_an_adatom_on_the_perfect_sheet_eV": {"r²SCAN+rVV10": -1.67, "HSE06+rVV10": -1.61, "rev-vdW-DF2": -1.66, "RPBE": -1.45}, "top_over_an_adatom_on_the_perfect_sheet_eV": {"r²SCAN+rVV10": -0.11, "HSE06+rVV10": 0.03, "rev-vdW-DF2": -0.13, "RPBE": 0.38}}, "agreement": {"barrier_from_above": "The 4 functionals span 0.32 eV (21% of r²SCAN+rVV10's value), and agree on the sign.", "binding_energy": "The 4 functionals span 0.99 eV (32% of r²SCAN+rVV10's value), and agree on the sign.", "top_over_the_free_atom": "The 4 functionals span 1.26 eV (80% of r²SCAN+rVV10's value), and agree on the sign."}, "rates": {"about": "log₁₀ of the passages a second of an atom at the upper landing, by Arrhenius's law with an assumed, and not calculated, attempt frequency of 10¹³ per second. It leaves out getting away on the far side, and the atom's leaving by easier ways.", "at_100_C": {"r²SCAN+rVV10": -8.1, "HSE06+rVV10": -9.0, "rev-vdW-DF2": -7.5, "RPBE": -11.9, "spread_in_decades": 4.3}, "at_400_C": {"r²SCAN+rVV10": 1.3, "HSE06+rVV10": 0.8, "rev-vdW-DF2": 1.6, "RPBE": -0.8, "spread_in_decades": 2.4}}, "landing_from_above": {"height_A": 1.74, "nearest_neighbours_A": {"Hf": [2.87, 2.87, 2.92]}, "guest_hirshfeld_moment_muB": 0.02, "guest_bader_charge_e": -0.45, "largest_move_of_a_sheet_atom_A": 0.21, "cell_moment_muB": {"r²SCAN+rVV10": 1.0, "HSE06+rVV10": 1.0, "rev-vdW-DF2": 1.0, "RPBE": 1.0}, "highest_filled_and_lowest_empty_level_from_the_upper_vacuum_eV": {"r²SCAN+rVV10": [-4.91, -4.8], "HSE06+rVV10": [-4.94, -4.65]}}, "top_of_the_path": {"height_A": 0.06, "nearest_neighbours_A": {"Hf": [2.57, 2.57, 2.75], "S": [2.63, 2.63]}, "guest_hirshfeld_moment_muB": 0.01, "guest_bader_charge_e": -0.5, "largest_move_of_a_sheet_atom_A": 0.34, "cell_moment_muB": {"r²SCAN+rVV10": 1.0, "HSE06+rVV10": 1.0, "rev-vdW-DF2": 1.0, "RPBE": 1.0}, "about_the_moments": "On the finer k-mesh r²SCAN+rVV10 gives the cell 1.22 μB, so these moments, and the splitting of any levels, come partly from the coarser one.", "highest_filled_and_lowest_empty_level_from_the_upper_vacuum_eV": {"r²SCAN+rVV10": [-5.19, -5.02], "HSE06+rVV10": [-5.23, -4.87]}, "energy_of_bending_the_sheet_alone_eV": 0.65}, "path": {"about": "From above to below, in r²SCAN+rVV10, without the finer mesh. Energies count from the landing from above, and the images' include the smearing's entropy.", "steps": [{"minimum_eV": 0.0, "height_A": 1.74, "nearest_neighbours_A": {"Hf": [2.87, 2.87, 2.92]}}, {"hop": "climbed", "top_eV": 1.61, "images_height_A": [1.74, 1.33, 0.72, 0.06, -0.63, -1.26, -1.55, -1.74], "images_eV": [0.0, 0.26, 1.09, 1.61, 1.15, 0.52, 0.16, 0.0], "images_cell_moment_muB": [1.0, 1.0, 1.0, 1.0, 1.0, 1.0, 1.0, 1.0]}, {"minimum_eV": 0.0, "height_A": -1.74, "nearest_neighbours_A": {"Hf": [2.87, 2.87, 2.92]}}], "crosses_this_far_from_the_axis_A": 0.8}, "structures": {"about": "Cartesian positions in Å, from r²SCAN+rVV10, of the guest and of 24 of the sheet's atoms about its way.", "cell": [[14.533, 0.0, 0.0], [-7.267, 12.586, 0.0], [0.0, 0.0, 17.0]], "empty": ["Hf -1.06 1.83 0.00", "Hf -2.77 4.80 0.00", "S -0.89 3.70 1.48", "S -2.76 2.62 -1.48", "Hf 2.77 -4.80 0.00", "Hf 1.06 -1.83 0.00", "S 2.75 -2.62 1.48", "S 0.89 -3.70 -1.48", "Hf 2.98 1.72 -0.24", "S 4.49 0.56 1.36", "S 2.60 -0.50 -1.38", "Hf 0.92 4.74 -0.04", "S 2.73 3.61 1.36", "S 0.87 2.50 -1.38", "S -0.92 5.75 -1.47", "Hf 4.57 -1.57 -0.05", "S 4.68 2.70 -1.57", "Hf -4.57 1.57 0.05", "S -2.60 0.50 1.38", "S -4.49 -0.56 -1.36", "Hf -0.92 -4.74 0.05", "Hf -2.97 -1.72 0.24", "S -0.87 -2.50 1.38", "S -2.73 -3.61 -1.36"], "landing_from_above": ["Ag 0.86 0.50 1.73", "Hf -0.99 1.89 0.04", "Hf -2.77 4.80 -0.04", "S -0.89 3.76 1.49", "S -2.74 2.62 -1.47", "Hf 2.77 -4.80 -0.04", "Hf 1.14 -1.81 0.04", "S 2.81 -2.65 1.49", "S 0.90 -3.69 -1.47", "Hf 2.82 1.63 -0.13", "S 4.49 0.52 1.40", "S 2.67 -0.54 -1.43", "Hf 0.93 4.77 -0.06", "S 2.70 3.63 1.40", "S 0.87 2.58 -1.43", "S -0.92 5.76 -1.49", "Hf 4.59 -1.58 -0.06", "S 4.59 2.65 -1.49", "Hf -4.57 1.58 0.03", "S -2.57 0.50 1.36", "S -4.47 -0.56 -1.35", "Hf -0.92 -4.75 0.03", "Hf -2.99 -1.73 0.26", "S -0.85 -2.48 1.36", "S -2.72 -3.59 -1.35"], "top_of_the_path": ["Ag 0.66 0.38 0.06", "Hf -1.29 2.07 0.09", "Hf -2.82 4.88 0.00", "S -0.94 3.89 1.57", "S -2.89 2.72 -1.53", "Hf 2.81 -4.88 0.00", "Hf 1.15 -2.15 0.09", "S 2.90 -2.75 1.57", "S 0.91 -3.86 -1.53", "Hf 3.01 1.74 -0.32", "S 4.48 0.58 1.31", "S 2.64 -0.62 -1.35", "Hf 0.90 4.79 0.01", "S 2.74 3.59 1.31", "S 0.78 2.60 -1.35", "S -0.91 5.79 -1.45", "Hf 4.60 -1.61 0.01", "S 4.70 2.71 -1.64", "Hf -4.62 1.60 0.02", "S -2.70 0.56 1.42", "S -4.45 -0.56 -1.36", "Hf -0.93 -4.80 0.02", "Hf -2.90 -1.68 0.27", "S -0.86 -2.62 1.42", "S -2.70 -3.57 -1.36"]}, "run_times": ["relaxation with r²SCAN+rVV10 in our DFT code (3 atoms): 8 s on 8 vCPUs (AMD EPYC).", "starting structures, relaxed by the learned potential PET-MAD-S 1.6 (46 atoms): 45 s on 4 vCPUs (AMD EPYC).", "r²SCAN+rVV10 relaxations in our DFT code, with searches for lower electronic states, 19 runs (46 to 47 atoms): 155 to 911 s each on 16 vCPUs (AMD EPYC).", "a search for resting places and paths, by the learned potential PET-MAD-S 1.6 (47 atoms): 550 s on 8 vCPUs (AMD EPYC).", "r²SCAN+rVV10 climbing elastic band in our DFT code, with a search for lower electronic states at its top (47 atoms): 595 s on 16 vCPUs (AMD EPYC).", "single points in our DFT code, with searches for lower electronic states, by r²SCAN+rVV10, rev-vdW-DF2, RPBE, 4 runs (1 to 47 atoms): 34 to 1,141 s each on 16 vCPUs (AMD EPYC).", "HSE06+rVV10 single point in our DFT code, started from r²SCAN+rVV10's, with searches for lower electronic states, 4 runs (1 to 47 atoms): 17 to 65 s each on one H200.", "single points in our DFT code, with searches for lower electronic states, by r²SCAN+rVV10 (46 atoms): 237 s on 16 vCPUs (AMD EPYC).", "r²SCAN+rVV10 relaxation of the solid metal in our DFT code (1 atoms): 7 s on 8 vCPUs (AMD EPYC)."]}